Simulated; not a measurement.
{"formula": "YRuSi2", "space_group": "Pnma", "property": "Bader charges", "method": {"name": "r²SCAN, with Bader's analysis of the density", "program": "our DFT code", "known_error": "In our tests on over 100 crystals, our DFT code's and VASP's mean charges of an element differed by 0.01 e in the median, and by about 0.3 e at most, in perchlorates, where our DFT code's match a calculation with all the electrons."}, "notes": ["Sites are numbered by element in the order of the structure's list, and are given only where an element's atoms differ by 0.05 e or more.", "A Bader charge is not an oxidation state: in a salt it's usually smaller, and in an alloy it also counts how the atoms share the space.", "Our own script averages the atoms' charges, and gives any maximum of the density on a bond between two like atoms of a non-metal or metalloid to those atoms.", "Electrons between the atoms, as in an electride, count as an atom's unless the density has a maximum there."], "structure": {"cell": {"a": 7.013, "b": 3.978, "c": 9.952}, "sites": [["Y", "4c", 0.1491, 0.25, 0.1246], ["Ru", "4c", 0.4869, 0.25, 0.8883], ["Si", "4c", 0.1525, 0.25, 0.8166], ["Si", "4c", 0.194, 0.25, 0.425]], "relaxed_in": "r²SCAN", "starting_structure": "a calculated one from the Alexandria database"}, "values": {"mean_charges_e": {"Y": 1.67, "Ru": -1.15, "Si": -0.26}, "charges_of_unlike_sites_e": {"Si1": -0.45, "Si2": -0.07}, "mean_basin_volumes_Å3": {"Y": 15.0, "Ru": 19.9, "Si": 17.2}}, "ground_state": {"method": "r²SCAN", "program": "our DFT code", "energy_above_hull_meV_per_atom": 31, "magnetic_order": "none"}, "notes_on_the_results": {"notes": ["The remaining notes are on the crystal's structure and ground state.", "The crystal lies 31 meV per atom above another structure of this formula, one built by analogy with a form of CeRuSi₂, in space group P2_1/m."]}, "run_times": {"this_property": ["Our DFT code, r²SCAN single point with Bader charges (16 atoms, 336 k-points): 23 s on 16 vCPUs (Intel Xeon)."]}}